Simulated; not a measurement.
{"formula": "C12H14N4O5", "space_group": "P-1", "property": "electric field gradients and quadrupole couplings", "method": {"name": "r²SCAN+rVV10", "program": "dft", "known_error": "In our tests on 74 crystals, 83 quadrupole couplings of various elements lay typically 10% from the measured ones, and within 25% four times in five, though small ones can be far off."}, "notes": ["The gradients are for atoms at rest. Vzz is the tensor's principal value of largest size. A coupling is the size of eQVzz/h, for the isotope's tabulated quadrupole moment Q (Stone, IAEA, INDC(NDS)-0833, 2021). A site's number counts its element's sites in the structure's order.", "Our tests had no ²H, and no ¹⁴N in a molecule. Where water or a CH₃, NH₃ or NH₄ group turns, a measured coupling is an average, and can be far smaller."], "caution": "Some of these results are doubtful; see the notes after them.", "structure": {"cell": {"a": 6.549, "b": 6.966, "c": 14.863, "alpha": 96.85, "beta": 98.2, "gamma": 105.76}, "sites": [["C", "2i", 0.1216, 0.0998, 0.1382], ["C", "2i", 0.188, 0.0292, 0.2984], ["C", "2i", 0.1923, 0.1714, 0.2396], ["C", "2i", 0.198, 0.4917, 0.7235], ["C", "2i", 0.1992, 0.5972, 0.6515], ["C", "2i", 0.2618, 0.5948, 0.8158], ["C", "2i", 0.2629, 0.8099, 0.6662], ["C", "2i", 0.2705, 0.9259, 0.5919], ["C", "2i", 0.2889, 0.2836, 0.4216], ["C", "2i", 0.3015, 0.4248, 0.3622], ["C", "2i", 0.325, 0.8076, 0.832], ["C", "2i", 0.3249, 0.9125, 0.7588], ["H", "2i", 0.0903, 0.1884, 0.0147], ["H", "2i", 0.1478, 0.8694, 0.2711], ["H", "2i", 0.1501, 0.3283, 0.7104], ["H", "2i", 0.1477, 0.5162, 0.5814], ["H", "2i", 0.1957, 0.3388, 0.8732], ["H", "2i", 0.2071, 0.3884, 0.1076], ["H", "2i", 0.1973, 0.7427, 0.0897], ["H", "2i", 0.2223, 0.9249, 0.4621], ["H", "2i", 0.2883, 0.5617, 0.9525], ["H", "2i", 0.3229, 0.3263, 0.4959], ["H", "2i", 0.3509, 0.5855, 0.3891], ["H", "2i", 0.3725, 0.8905, 0.902], ["H", "2i", 0.3801, 0.1597, 0.7137], ["H", "2i", 0.4224, 0.7256, 0.1239], ["O", "2i", 0.0398, 0.914, 0.1094], ["O", "2i", 0.2101, 0.8235, 0.5072], ["O", "2i", 0.2931, 0.6614, 0.0775], ["O", "2i", 0.3321, 0.1153, 0.6062], ["O", "2i", 0.3841, 0.1164, 0.7763], ["N", "2i", 0.1474, 0.237, 0.0836], ["N", "2i", 0.2352, 0.086, 0.3894], ["N", "2i", 0.2533, 0.3694, 0.2711], ["N", "2i", 0.2639, 0.4902, 0.8864]], "relaxed_in": "r²SCAN+rVV10", "starting_structure": "a measured one from the Crystallography Open Database"}, "values": {"sites": {"C1": {"Vzz_1e21_V_per_m2": 3.64, "asymmetry": 0.27}, "C2": {"Vzz_1e21_V_per_m2": 3.15, "asymmetry": 0.63}, "C3": {"Vzz_1e21_V_per_m2": 2.47, "asymmetry": 0.44}, "C4": {"Vzz_1e21_V_per_m2": 1.26, "asymmetry": 0.73}, "C5": {"Vzz_1e21_V_per_m2": 3.38, "asymmetry": 0.23}, "C6": {"Vzz_1e21_V_per_m2": 3.35, "asymmetry": 0.75}, "C7": {"Vzz_1e21_V_per_m2": -0.52, "asymmetry": 0.62}, "C8": {"Vzz_1e21_V_per_m2": 3.29, "asymmetry": 0.93}, "C9": {"Vzz_1e21_V_per_m2": 3.32, "asymmetry": 0.72}, "C10": {"Vzz_1e21_V_per_m2": 3.25, "asymmetry": 0.62}, "C11": {"Vzz_1e21_V_per_m2": 0.49, "asymmetry": 0.67}, "C12": {"Vzz_1e21_V_per_m2": -3.69, "asymmetry": 0.19}, "H1": {"Vzz_1e21_V_per_m2": 3.04, "asymmetry": 0.17, "isotope": "2H", "quadrupole_coupling_size_MHz": 0.21, "highest_NQR_line_MHz": 0.167}, "H2": {"Vzz_1e21_V_per_m2": 2.79, "asymmetry": 0.05, "isotope": "2H", "quadrupole_coupling_size_MHz": 0.193, "highest_NQR_line_MHz": 0.147}, "H3": {"Vzz_1e21_V_per_m2": 2.96, "asymmetry": 0.08, "isotope": "2H", "quadrupole_coupling_size_MHz": 0.204, "highest_NQR_line_MHz": 0.157}, "H4": {"Vzz_1e21_V_per_m2": 2.87, "asymmetry": 0.04, "isotope": "2H", "quadrupole_coupling_size_MHz": 0.198, "highest_NQR_line_MHz": 0.15}, "H5": {"Vzz_1e21_V_per_m2": 3.54, "asymmetry": 0.19, "isotope": "2H", "quadrupole_coupling_size_MHz": 0.244, "highest_NQR_line_MHz": 0.195}, "H6": {"Vzz_1e21_V_per_m2": 3.16, "asymmetry": 0.13, "isotope": "2H", "quadrupole_coupling_size_MHz": 0.218, "highest_NQR_line_MHz": 0.17}, "H7": {"Vzz_1e21_V_per_m2": 3.74, "asymmetry": 0.13, "isotope": "2H", "quadrupole_coupling_size_MHz": 0.258, "highest_NQR_line_MHz": 0.202}, "H8": {"Vzz_1e21_V_per_m2": 1.97, "asymmetry": 0.2, "isotope": "2H", "quadrupole_coupling_size_MHz": 0.136, "highest_NQR_line_MHz": 0.109}, "H9": {"Vzz_1e21_V_per_m2": 3.16, "asymmetry": 0.2, "isotope": "2H", "quadrupole_coupling_size_MHz": 0.218, "highest_NQR_line_MHz": 0.174}, "H10": {"Vzz_1e21_V_per_m2": 2.77, "asymmetry": 0.05, "isotope": "2H", "quadrupole_coupling_size_MHz": 0.191, "highest_NQR_line_MHz": 0.146}, "H11": {"Vzz_1e21_V_per_m2": 2.73, "asymmetry": 0.08, "isotope": "2H", "quadrupole_coupling_size_MHz": 0.189, "highest_NQR_line_MHz": 0.145}, "H12": {"Vzz_1e21_V_per_m2": 2.9, "asymmetry": 0.1, "isotope": "2H", "quadrupole_coupling_size_MHz": 0.2, "highest_NQR_line_MHz": 0.155}, "H13": {"Vzz_1e21_V_per_m2": 2.31, "asymmetry": 0.21, "isotope": "2H", "quadrupole_coupling_size_MHz": 0.16, "highest_NQR_line_MHz": 0.128}, "H14": {"Vzz_1e21_V_per_m2": 3.76, "asymmetry": 0.11, "isotope": "2H", "quadrupole_coupling_size_MHz": 0.26, "highest_NQR_line_MHz": 0.202}, "O1": {"Vzz_1e21_V_per_m2": -13.7, "asymmetry": 0.6, "isotope": "17O", "quadrupole_coupling_size_MHz": 8.5, "highest_NQR_line_MHz": 2.4}, "O2": {"Vzz_1e21_V_per_m2": 12.6, "asymmetry": 0.23, "isotope": "17O", "quadrupole_coupling_size_MHz": 7.78, "highest_NQR_line_MHz": 2.31}, "O3": {"Vzz_1e21_V_per_m2": -13.4, "asymmetry": 0.84, "isotope": "17O", "quadrupole_coupling_size_MHz": 8.28, "highest_NQR_line_MHz": 2.25}, "O4": {"Vzz_1e21_V_per_m2": -12.1, "asymmetry": 0.6, "isotope": "17O", "quadrupole_coupling_size_MHz": 7.47, "highest_NQR_line_MHz": 2.11}, "O5": {"Vzz_1e21_V_per_m2": 13.4, "asymmetry": 0.61, "isotope": "17O", "quadrupole_coupling_size_MHz": 8.29, "highest_NQR_line_MHz": 2.34}, "N1": {"Vzz_1e21_V_per_m2": -5.04, "asymmetry": 0.44, "Vzz_axis": "at 88° to the line to its nearest atom, an H", "isotope": "14N", "quadrupole_coupling_size_MHz": 2.49, "highest_NQR_line_MHz": 2.14}, "N2": {"Vzz_1e21_V_per_m2": -8.75, "asymmetry": 0.41, "Vzz_axis": "at 58° to its shortest bond (to C)", "isotope": "14N", "quadrupole_coupling_size_MHz": 4.32, "highest_NQR_line_MHz": 3.69}, "N3": {"Vzz_1e21_V_per_m2": -10.7, "asymmetry": 0.49, "Vzz_axis": "at 57° to its shortest bond (to C)", "isotope": "14N", "quadrupole_coupling_size_MHz": 5.28, "highest_NQR_line_MHz": 4.61}, "N4": {"Vzz_1e21_V_per_m2": -7.55, "asymmetry": 0.31, "Vzz_axis": "along a", "isotope": "14N", "quadrupole_coupling_size_MHz": 3.73, "highest_NQR_line_MHz": 3.09}}}, "ground_state": {"method": "r²SCAN+rVV10", "program": "dft", "energy_above_hull_meV_per_atom": 176, "magnetic_order": "none"}, "notes_on_the_results": {"notes": ["By Löwdin's projections, N2's p orbital along the axis of Vzz holds 1.55 electrons, and the two across it 1.15 each on average; N3's p orbital along the axis of Vzz holds 1.62 electrons, and the two across it 1.11 each on average; N4's p orbital along the axis of Vzz holds 1.67 electrons, and the two across it 1.29 each on average. These counts move charge from anions to cations, so they compare only between sites with like neighbours, and to about 0.03 electron. In our tests such counts followed large changes of a gradient, but not always those of about 10%.", "Where the asymmetry is near 1, Vzz's sign and axis say little.", "The remaining notes are on the crystal's structure and ground state.", "Its volume ends 6% smaller than in the measured structure from which it began. The calculation leaves out thermal and zero-point expansion.", "In our tests on crystals of molecules, so narrow a gap in r²SCAN+rVV10 was typically 25 to 40% narrower than HSE06's, which may itself be too narrow."]}, "run_times": {"this_property": ["r²SCAN+rVV10 single point with electric field gradients (70 atoms, 72 k-points): 34 s on 16 vCPUs (AMD EPYC).", "r²SCAN+rVV10 single point (70 atoms, 72 k-points): 56 s on 16 vCPUs (AMD EPYC).", "Together these used 24 vCPU-minutes."]}}